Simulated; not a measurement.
{"formula": "Cu2CdB2O6", "space_group": "P2_1/c", "property": "Bader charges", "method": {"name": "r²SCAN+U (U = 3 eV on Cu), with Bader's analysis of the density", "program": "our DFT code", "known_error": "In our tests on over 100 crystals, our DFT code's and VASP's mean charges of an element differed by 0.01 e in the median, and by about 0.3 e at most, in perchlorates, where our DFT code's match a calculation with all the electrons."}, "notes": ["Sites are numbered by element in the order of the structure's list, and are given only where an element's atoms differ by 0.05 e or more.", "A Bader charge is not an oxidation state: in a salt it's usually smaller, and in an alloy it also counts how the atoms share the space.", "Our own script averages the atoms' charges, and gives any maximum of the density on a bond between two like atoms of a non-metal or metalloid to those atoms.", "The remaining notes are on the crystal's structure and ground state.", "In our tests on ten oxides and oxychlorides of divalent Cu, the gap in r²SCAN with a U missed measured ones by 0.4 eV on average, and was from 1.0 too narrow to 0.4 too wide.", "r²SCAN+U can choose the wrong magnetic order, or give one to a crystal that really has none."], "values": {"mean_charges_e": {"Cu": 1.23, "Cd": 1.38, "B": 2.41, "O": -1.44}, "charges_of_unlike_sites_e": {"O1": -1.46, "O2": -1.17, "O3": -1.47, "O4": -1.47, "O5": -1.49, "O6": -1.62}, "mean_basin_volumes_Å3": {"Cu": 10.3, "Cd": 14.8, "B": 1.6, "O": 13.7}}, "structure": {"cell": {"a": 3.433, "b": 15.15, "c": 9.311, "beta": 93.15}, "sites": [["Cu", "4e", 0.1892, 0.2471, 0.1297], ["Cu", "4e", 0.1887, 0.0399, 0.6333], ["Cd", "4e", 0.2931, 0.6314, 0.6149], ["B", "4e", 0.2961, 0.6527, 0.0802], ["B", "4e", 0.3864, 0.089, 0.1865], ["O", "4e", 0.1635, 0.5733, 0.0317], ["O", "4e", 0.1872, 0.1493, 0.7341], ["O", "4e", 0.2142, 0.124, 0.0629], ["O", "4e", 0.2526, 0.7298, 0.0069], ["O", "4e", 0.4414, 0.0037, 0.2165], ["O", "4e", 0.4966, 0.6579, 0.2166]], "relaxed_in": "r²SCAN+U (U = 3 eV on Cu)", "starting_structure": "a measured one from the Crystallography Open Database"}, "ground_state": {"method": "r²SCAN+U", "program": "our DFT code", "energy_above_hull_meV_per_atom": 18, "magnetic_order": "antiferromagnetic"}, "run_times": {"this_property": ["Our DFT code, r²SCAN+U single point with Bader charges (44 atoms, 88 k-points, spin-polarised): 3.3 min on 16 vCPUs (AMD EPYC)."]}}